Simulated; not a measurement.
{"formula": "CdF2", "space_group": "Fm-3m", "property": "the elastic constants, and the bulk, shear and Young's moduli", "method": {"name": "small strains, starting from the crystal as relaxed in AM05", "program": "VASP 6.6.1", "run_in": "AM05", "as_run": ["VASP strained the relaxed crystal, in AM05."], "in_general": "The cell is strained slightly along each independent direction, its atoms are relaxed, and the elastic constants are read from the stresses, in the ground state's own method and magnetic order. The moduli are Hill's means for a dense polycrystal at 0 K. They say how a perfect crystal gives at first, and nothing of when it yields or breaks. Our DFT code, VASP or ABINIT gives the forces and stresses, and our own scripts fit the constants to them. Outside our DFT code they also relax the atoms, and they correct VASP's stress for its cutoff."}, "notes": ["VASP strained the relaxed crystal, in AM05."], "values": {"bulk_modulus_in_GPa": 102, "shear_modulus_in_GPa": 29, "Young's_modulus_in_GPa": 80}, "structure": {"cell": {"a": 5.405}, "sites": [["Cd", "4a", 0, 0, 0], ["F", "8c", 0.25, 0.25, 0.25]], "relaxed_in": "AM05", "starting_structure": "a measured one from the Crystallography Open Database"}, "notes_on_the_results": {"notes": ["Elastic constants in GPa (atoms relaxed under strains of about 1%): C₁₁ = 176, C₁₂ = 64.5, C₄₄ = 18.3.", "A polycrystal, by Hill's mean: bulk modulus 102 GPa, shear modulus 29.2 GPa, Young's modulus 79.9 GPa, Poisson's ratio 0.37."]}, "run_times": {"this_calculation": ["The learned potential PET-OMat, finite-difference Hessian to precondition DFT's relaxation, 2 runs (3 atoms): 11 s each on 4 vCPUs (AMD EPYC).", "VASP, AM05 relaxation in a fixed cell for the elastic constants, 2 runs (3 atoms, 432 k-points, 2 steps): 22 to 28 s each on 16 vCPUs (AMD EPYC).", "Together these used 15 vCPU-minutes."]}}